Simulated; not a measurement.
{"formula": "BaSr2RuO5", "space_group": "Immm", "property": "relaxed structure and formation energy", "method": {"name": "r²SCAN", "program": "dft", "known_error": "On oxides and halides in our tests, it missed measured formation enthalpies by 0.07 eV per atom and volumes by 1% on average. Its competing phases and elements may have used any of our builds. Put on one zero, their energies agreed within 0.13 meV per atom in nine of ten, but about one magnetic run in fifty ended in another state."}, "notes": ["The hull is built from a list of measured and predicted phases of these elements, in the same method. Most of those were relaxed by a learned potential and then loosely by DFT, which in a few left the potential's cell as it was.", "In our tests the cohesive energies of 22 transition metals missed by 0.4 eV per atom on average, and a compound carries its elements' errors in proportion.", "The states at the Fermi level are averaged over about 0.1 eV.", "A label such as O1 counts that element's sites, in the structure's order.", "The formation energy is relative to bcc Ba, fcc Sr (ferromagnetic in r²SCAN, unlike the real metal; the moments lower that metal by about 8 meV per Sr atom), hcp Ru and O₂ molecules.", "Our list of phases has no other structure of this formula, so none was compared.", "Without a U, r²SCAN can turn an insulating oxide or halide with moments into a metal.", "The calculation leaves out spin–orbit coupling, which is strong on Ru, and can change or remove the moments, and with them the order and any gap.", "r²SCAN can give a metal moments that are too large, or that the real one lacks, and can choose the wrong order."], "caution": "Some of these results are doubtful; see the notes after them.", "values": {"formation_energy_eV_per_atom": -2.477, "energy_above_hull_meV_per_atom": 0, "cohesive_energy_eV_per_atom": 5.38, "band_gap_eV": 0.0, "states_at_fermi_level_per_eV_per_atom": 0.1, "unenhanced_sommerfeld_coefficient_mJ_per_K2_per_mol_of_atoms": 0.24, "density_g_per_cm3": 5.99, "volume_Å3_per_atom": 15.21, "magnetic_order": "antiferromagnetic", "kind_of_order_is_decided_in_this_method": true, "net_moment_μB_per_formula_unit": 0.0, "dimensions_of_bonding": 3, "is_polar": false, "nearest_neighbours_Å": {"Ru–O": 1.96, "Sr–O": 2.47, "Ba–O": 2.92}, "neighbours": {"Ba": "10 O (8 at 2.92 and 2 at 2.98 Å)", "Sr": "7 O (2 at 2.47, 1 at 2.48 and 4 at 2.61 Å)", "Ru": "6 O (2 at 1.96 and 4 at 2.04 Å) [RuO₆ octahedron, angles 87 to 93°]", "O1": "2 Ru at 1.96 Å (180° apart), 2 Sr at 2.48 Å and 2 Ba at 2.98 Å", "O2": "1 Ru at 2.04 Å, 3 Sr (1 at 2.47 and 2 at 2.61 Å) and 2 Ba at 2.92 Å"}, "shortest_distances_of_other_pairs_Å": {"Sr–Ru": 3.16, "Ba–Ru": 3.57, "Sr–Sr": 3.68, "Ba–Sr": 3.88, "Ba–Ba": 3.92, "Ru–Ru": 3.92}, "lowest_mixture_of_other_formulas": [{"formula": "Ba3SrRu2O9", "space_group": "C2/c", "share_of_atoms": 0.556, "formation_energy_eV_per_atom": -2.318, "structure_is_from": "the Materials Project"}, {"formula": "SrO", "space_group": "Fm-3m", "share_of_atoms": 0.222, "formation_energy_eV_per_atom": -2.976, "structure_is_from": "the Materials Project"}, {"formula": "Sr4RuO6", "space_group": "R-3c", "share_of_atoms": 0.204, "formation_energy_eV_per_atom": -2.584, "structure_is_from": "Alexandria"}, {"formula": "Ru", "share_of_atoms": 0.018}], "energy_above_that_mixture_meV_per_atom": -2}, "structure": {"cell": {"a": 3.916, "b": 5.961, "c": 11.73}, "sites": [["Ba", "2a", 0, 0, 0], ["Sr", "4j", 0.5, 0, 0.2885], ["Ru", "2c", 0.5, 0.5, 0], ["O", "2d", 0.5, 0, 0.5], ["O", "8l", 0, 0.2353, 0.3739]], "relaxed_in": "r²SCAN", "before_relaxation": {"source": "a calculated one from the Alexandria database", "space_group": "Immm", "cell": {"a": 3.886, "b": 6.05, "c": 11.944}, "sites": [["Ba", "2a", 0, 0, 0], ["Sr", "4j", 0.5, 0, 0.2873], ["Ru", "2c", 0.5, 0.5, 0], ["O", "2d", 0.5, 0, 0.5], ["O", "8l", 0, 0.2358, 0.3728]]}}, "notes_on_the_results": {"notes": ["A learned potential took the relaxation's first steps, and DFT finished it. Its relaxation looked for no distortion of lower symmetry, except any that an order of spins or orbitals brings. A separate calculation of its harmonic phonons, in the same method, gave an imaginary mode. That may mean that the crystal would distort at 0 K, but in a metal or a magnet it can also be only an error of that calculation. These values are for the structure as given.", "Through its 10 O, Ba shares faces with 2 Ba, 4 Sr and 4 Ru, edges with 4 Sr, and corners with 2 Ba and 8 Sr. Through its 7 O, Sr shares faces with 2 Ba and 2 Ru, edges with 2 Ba and 6 Sr, and corners with 4 Ba, 1 Sr and 2 Ru. Through its 6 O, Ru shares faces with 4 Ba and 4 Sr, and corners with 4 Sr and 2 Ru (Ru–O–Ru 180°).", "Its electrons could fill whole bands, but these overlap the next by at least 1.09 eV."]}, "run_times": {"relaxation_and_ground_state": ["The learned potential PET-MAD, first guess at the structure, which DFT may not use (9 atoms): 15 s on 4 vCPUs (AMD EPYC).", "r²SCAN single point, 7 runs (9 atoms): from 10 s (192 k-points, light settings) to 19 s (384 k-points, spin-polarised, light settings) on 4 vCPUs (AMD EPYC), summing to 1.7 min.", "r²SCAN single point, 11 runs (spin-polarised): from 12 s (18 atoms, 96 k-points, light settings) to 42 s (18 atoms, 7×7×7 k-mesh) on 16 vCPUs (AMD EPYC), summing to 4.3 min.", "r²SCAN relaxation, 5 runs (spin-polarised): from 17 s (9 atoms, 288 k-points, 7 steps) to 57 s (36 atoms, 100 k-points, 5 steps) on 16 vCPUs (AMD EPYC), summing to 3.0 min.", "r²SCAN single point with band energies (18 atoms, 400 k-points, bands at 236 k-points, spin-polarised): 68 s on 16 vCPUs (AMD EPYC).", "Together these used 2.4 vCPU-hours."]}}